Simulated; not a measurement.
{"formula": "K3Ca2WO6", "space_group": "C2/m", "property": "orbital make-up of the electronic states", "method": {"name": "r²SCAN+U (U = 3 eV on W), with Löwdin's projections of the states", "program": "our DFT code", "known_error": "In our tests on eleven compounds of Cr to Ni, VASP's U, which acts on other orbitals than our DFT code's, gave the d states 1 to 9 points more of the valence edge, in one made the lowest empty state another band's, and moved the d states' centre up by up to 0.4 eV and the anion's p down by up to 0.6 in the five where those were compared, while another choice of orbitals often changes a share by 10 to 60% of itself."}, "notes": ["Our DFT code projects the states on free atoms' orbitals, made orthogonal by Löwdin's method, and our own script averages over energy, so counts and shares are approximate.", "A shell's centre is the mean energy of the middle 80% of its filled states, over all its element's atoms, and its marks are the means around their 10% and 90% points. Its count includes its share of the bonds, so a formally empty shell has one too.", "What a shell has below the lowest energy that is counted, as in the 2s bands of N, O and F, is left out, so its count can be short.", "Energies are from the valence-band top, and states are counted down to −12 eV, or −17 for K 3p. A shell may have gaps between its marks, so its centre is a mean and needn't be a level. Weight in a distant band can pull a mark far out, and the centre too.", "The U lowers the filled states of the shell that it acts on and raises the empty ones, so these figures depend on its size.", "The shares of the highest filled and the lowest empty state are means over any states that are degenerate with them. Those within 0.3 eV can differ, since a flatter band nearby can outweigh that state.", "The rest of the states lies in shells that aren't named, such as most elements' outer s, or in no orbital, as between the atoms. Most metals' empty p shells aren't projected on, so their neighbours' counts and shares take in part of that weight.", "The empty d shell of Ca is projected on for the shares, and not for the counts.", "The d shell of Ca is wide enough to take in part of the neighbours' states, so its weight in the filled states can be too high.", "These states are calculated without spin–orbit coupling, which would split W 5d.", "The remaining notes are on the crystal's structure and ground state.", "The gap in r²SCAN+U may be too narrow, but a U on Mo or W can also open a gap in a crystal that is really a metal.", "The magnetic orders were compared without spin–orbit coupling, which is strong on W, and can change which is lowest.", "r²SCAN+U can choose the wrong magnetic order, or give one to a crystal that really has none.", "A U can give moments to a compound with one d electron that really has none, as it does the metal SrVO₃, and VO₂, whose ions really pair."], "caution": "The crystal's structure or ground state is in some doubt; see the notes after the results.", "structure": {"cell": {"a": 5.798, "b": 10.139, "c": 6.373, "beta": 107.84}, "sites": [["K", "2a", 0, 0, 0], ["K", "4g", 0, 0.3296, 0], ["Ca", "4h", 0, 0.1699, 0.5], ["W", "2d", 0, 0.5, 0.5], ["O", "4i", 0.2809, 0, 0.6781], ["O", "8j", 0.2109, 0.3525, 0.6865]], "relaxed_in": "r²SCAN+U (U = 3 eV on W)", "starting_structure": "a calculated one from the Alexandria database"}, "values": {"filled_shells": {"K 3p": {"electrons_per_atom": 5.9, "centre_eV": -14.59, "lower_mark_eV": -15.1, "upper_mark_eV": -14.3}, "W 5d": {"electrons_per_atom": 3.3, "centre_eV": -4.92, "lower_mark_eV": -6.0, "upper_mark_eV": -0.7}, "O 2p": {"electrons_per_atom": 5.2, "centre_eV": -3.68, "lower_mark_eV": -5.5, "upper_mark_eV": -2.5}}, "shares_within_0.3_eV_of_the_valence_band_top_percent": {"W 5d": 49, "O 2p": 43, "Ca 3d": 3, "the rest": 6}, "shares_within_0.3_eV_of_the_conduction_band_bottom_percent": {"W 5d": 62, "O 2p": 22, "Ca 3d": 5, "the rest": 11}, "shares_of_the_highest_filled_state_percent": {"W 5d": 49, "O 2p": 43, "Ca 3d": 2, "the rest": 5}, "shares_of_the_lowest_empty_state_percent": {"W 5d": 53, "O 2p": 17, "Ca 3d": 10, "the rest": 19}}, "ground_state": {"method": "r²SCAN+U", "program": "our DFT code", "energy_above_hull_meV_per_atom": 51, "magnetic_order": "antiferromagnetic"}, "notes_on_the_results": {"notes": ["The highest energy at which K 3p holds most of the states is −14.24 eV, and the next band begins 8.05 eV above that.", "The remaining notes are on the crystal's structure and ground state.", "The lowest calculated mixture of competing phases rests on the fitted energy of W, with which that metal's compounds are usually off by 0.1 eV for each of its atoms, and seldom by over 0.3. Alloys and other metal-rich compounds of W are left out in r²SCAN+U, and one of them might lower the mixture.", "The electrons with a U may settle in several states, and this is the lowest that a search found in this cell."]}, "run_times": {"this_property": ["Our DFT code, r²SCAN+U single point with density of states, 2 runs (24 atoms, 75 k-points, 605-point k-mesh for the density of states, spin-polarised): 2.3 to 2.7 min each on 16 vCPUs (Intel Xeon).", "Of these, the runs added for the analysis of the shells (methods run: r²SCAN+U) used 43 vCPU-minutes.", "Of these, the runs added for the analysis of the band edges (methods run: r²SCAN+U) used 37 vCPU-minutes.", "A calculation may also rest on runs that weren't added for it."]}}